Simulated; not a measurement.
{"formula": "LuOs2Si2", "space_group": "I4/mmm", "property": "orbital make-up of the electronic states", "method": {"name": "r²SCAN, with Löwdin's projections of the states", "program": "our DFT code", "known_error": "In our tests on 61 crystals, our DFT code and VASP agreed within 0.05 eV on a centre and 1 point on a share nine times in ten, but another choice of orbitals often changes a share by 10 to 60% of itself, and typically moves a centre by 0.1 eV, or by 0.3 for an early metal's d and 0.7 for a metal's p."}, "notes": ["Our DFT code projects the states on free atoms' orbitals, made orthogonal by Löwdin's method, and our own script averages over energy, so counts and shares are approximate.", "A shell's centre is the mean energy of the middle 80% of its filled states, over all its element's atoms, and its marks are the means around their 10% and 90% points. Its count includes its share of the bonds, so a formally empty shell has one too.", "Energies are from the Fermi level, and states are counted down to −12 eV, or −17 for Lu 5d and Si 3p. A shell may have gaps between its marks, so its centre is a mean and needn't be a level. Weight in a distant band can pull a mark far out, and the centre too.", "Densities of states are of both spins, and are converged to about 5%, except beside narrow peaks and in dips. Those at the Fermi level are averaged over about 0.1 eV, so beside a steep edge they take in its tail.", "The rest of the states lies in shells that aren't named, such as most elements' outer s, or in no orbital, as between the atoms. Most metals' empty p shells aren't projected on, so their neighbours' counts and shares take in part of that weight.", "The d shell of Lu is wide enough to take in part of the neighbours' states, so its weight in the filled states and at the Fermi level can be too high.", "r²SCAN puts Lu's filled 4f levels too high, so their centre is too shallow.", "These states are calculated without spin–orbit coupling, which would split Lu 4f and Os 5d."], "structure": {"cell": {"a": 4.141, "c": 9.49}, "sites": [["Lu", "2a", 0, 0, 0], ["Os", "4d", 0, 0.5, 0.25], ["Si", "4e", 0, 0, 0.3725]], "relaxed_in": "r²SCAN", "starting_structure": "a calculated one from the Materials Project"}, "values": {"filled_shells": {"Lu 5d": {"electrons_per_atom": 2.1, "centre_eV": -3.17, "lower_mark_eV": -8.6, "upper_mark_eV": -0.3}, "Lu 4f": {"electrons_per_atom": 14.0, "centre_eV": -4.89, "lower_mark_eV": -5.0, "upper_mark_eV": -4.8}, "Os 5d": {"electrons_per_atom": 7.3, "centre_eV": -2.75, "lower_mark_eV": -5.7, "upper_mark_eV": -0.7}, "Si 3p": {"electrons_per_atom": 2.8, "centre_eV": -4.15, "lower_mark_eV": -7.1, "upper_mark_eV": -1.6}}, "states_at_the_fermi_level_per_eV_per_atom": 0.53, "mean_states_per_eV_per_atom_in_ranges_from_the_fermi_level": {"−1.5 to 0 eV": 0.73, "−0.3 to 0 eV": 0.68, "0 to 0.3 eV": 0.44, "0 to 1.5 eV": 0.31}, "shares_at_the_fermi_level_percent": {"Os 5d": 55, "Lu 5d": 22, "Si 3p": 11, "the rest": 13}, "states_at_the_fermi_level_per_eV_per_atom_of_its_element": {"Lu 5d": 0.59, "Lu 4f": 0.003, "Os 5d": 0.73, "Si 3p": 0.14}}, "ground_state": {"method": "r²SCAN", "program": "our DFT code", "energy_above_hull_meV_per_atom": 0, "magnetic_order": "none"}, "notes_on_the_results": {"notes": ["Within 1.5 eV of the Fermi level the density of states, per eV and atom and averaged over about 0.1 eV, is highest (0.97) at −1.35 eV. It stays above half of that from −2.88 to −0.53 eV, which reaches beyond those 1.5 eV. Within 1.5 eV of the Fermi level it is lowest (0.23) at +1.05 eV."]}, "run_times": {"this_property": ["Our DFT code, r²SCAN single point with density of states (5 atoms, 9×9×9 k-mesh, 17×17×17 k-mesh for the density of states): 31 s on 4 vCPUs (AMD EPYC)."]}}